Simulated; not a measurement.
{"fragment": "Si2Cl6", "formula": "Si2Cl6", "covered_by": "CO*, 4 in the cell, or 3.8 a nm²", "face": "δ-Ni₂Si(100)", "about": "Part of a network of reactions for the thermal atomic layer deposition of Ni2Si on itself. The slab was cut from the crystal at rev-vdW-DF2's lattice (a = 5.016, b = 3.715, c = 7.040 Å), and is 6.9 Å thick, with its lowest 44% of atoms held and Ni outermost. In rev-vdW-DF2 it had the lowest surface energy, by only 1 to 3%, of 57 endings of 9 low-index faces that aren't polar, each in its smallest cell, at chemical potentials midway between those of the film's equilibria with its two neighbouring solids. In rev-vdW-DF2's tests of this slab with Cl, CO and an adatom, a finer k-mesh than the energies' moved an energy of adsorption by up to 0.007 eV (0.5%), a wider cell (where the site was the same) by 0.009 eV (0.7%), and more held layers by 0.07 eV (5.0%), where the percentages are of those energies' mean size. The film is taken to be this form of the crystal, though it may grow in another, or be amorphous.", "method": "Plane-wave PAW DFT in our DFT code. rev-vdW-DF2 made the structures and vibrations, from starts that learned potentials proposed, and r²SCAN+rVV10, optB88-vdW and RPBE are single points on those structures. optB88-vdW is close kin to rev-vdW-DF2, so their agreement shows little. RPBE has no dispersion, so it binds large fragments too weakly, to the slab and to each other. A star marks what is adsorbed. Energies are electronic, with no zero-point energy unless they say so. PET-MAD ran with D3 dispersion. The slab is Ni48Si24, with its lowest 32 atoms held, in a cell of 1.05 nm² by 27.5 Å, with a dipole correction. Its k-mesh is 2×2 shifted for structures and 3×3 for energies, which are extrapolated from a Gaussian smearing of 0.2 eV. Each energy had a search for lower electronic states. rev-vdW-DF2's also tested for a magnet, and the other methods have spin only where it found one. In a bond or a structure the slab's atoms are marked (s) and the layer's (l), and z is from the slab's highest atom under the layer alone. Atoms count as bonded within 1.22 times the sum of their covalent radii plus 0.1 Å, and hollows of different stacking aren't told apart. Wavenumbers are with the slab held still, so by the reduced mass the stretch of a bond to one of its atoms is too low, by up to about half where that atom is much the lighter. The layer is held still too, so the stretch of a heavy atom's bond to one of its light atoms can be several times too low. The layer's copies are spectators, and whatever the equation names is added to them. Every structure has that same count, which stay whole on the slab but are arranged anew, and its energy is taken against the layer alone, as its own search arranged it, which needn't be the lowest way. What is added can squeeze the spectators into the rest of a small cell, which can cost more than on a wide face at this coverage. Only a metal atom that is added, bare or in a complex, may bond to spectators, and not if one of its ligands is their like. Any other bond to one counts as another species, and so as another step. Whether such a layer would form, or last at a process's temperature, isn't tested here.", "the_layer_alone_in_rev-vdW-DF2": {"copies_by_their_bonds": {"C to 1 Ni": 4}}, "known_errors": ["Against 9 binding energies of H, O and small molecules on Ru, Rh and Ir, derived from measurements, the mean absolute error was 0.33 eV (29% of the mean size) in rev-vdW-DF2, 0.49 (43%) in r²SCAN+rVV10, 0.33 (29%) in optB88-vdW and 0.29 (25%) in RPBE. In rev-vdW-DF2, all of them were too strong. RPBE's error is mostly that of NH₃ and two alkanes, which it binds too weakly or not at all. In rev-vdW-DF2, 7 differences between them of over 0.2 eV (0.61 on average) were 25% off, and 100% had the right sign. So rev-vdW-DF2 missed our pass mark (0.2 eV and 25%, with differences under 50% off and 85% right in sign). Trends between faces are barely tested. No measured case had a halogen, a precursor or a large ligand, or was on Mo or a compound.", "That check is of clean faces. Among spectators only two values were checked, water's binding among O on Ru and CO's barrier to burning among O on Rh (with 0.44 of a layer, against the measured 0.5), and the mean absolute error was 0.18 eV (20% of the mean size) in rev-vdW-DF2, 0.33 (37%) in r²SCAN+rVV10, 0.18 (21%) in optB88-vdW and 0.27 (30%) in RPBE. These are too few for a pass.", "A lower arrangement may exist. A fragment that is no step's reactant has seldom had such a start.", "Of 161 random states and tops on covered faces, a search twice as long from another seed found one lower by over 0.1 eV for 29 (18%), by 1.12 eV at most, and only a higher one for 25. It found one for 1 of the 2 that had none.", "In 14 random cases with no spin in the narrower cells, VASP's r²SCAN+rVV10 gave the saddles' heights over their two ends within 0.008 eV of this program's on average (1.0% of their mean size), and 0.04 eV at worst."], "search": "The learned potential PET-MAD relaxed 56 starts, and then 32 changes to the lowest. The starts brought the free molecule down onto the layer or into a hole in it, or took its poses from the clean face, so a lower form may lie behind a barrier. Another learned potential relaxed the lowest again. DFT relaxed 5 of the proposed structures.", "reaction": "Si2Cl6(g) → Si2Cl6*", "its_energy_eV": {"covered": {"rev-vdW-DF2": -0.65, "r²SCAN+rVV10": -0.74, "optB88-vdW": -0.9, "RPBE": 0.42, "range": "1.32 eV, 195% of their mean size (0.25 eV without RPBE)", "signs": "differ, but only by RPBE's"}, "clean": {"rev-vdW-DF2": -1.1, "r²SCAN+rVV10": -1.34, "optB88-vdW": -1.19, "RPBE": 0.27}}, "rise_from_the_clean_face_eV": {"rev-vdW-DF2": 0.45, "r²SCAN+rVV10": 0.61, "optB88-vdW": 0.29, "RPBE": 0.15, "range": "0.46 eV, 123% of their mean size (0.32 eV without RPBE)", "signs": "agree"}, "in_rev-vdW-DF2": {"bonded": "it lies clear of the slab", "bonded_on_the_clean_face": "Cl to 1 Ni (×2)", "bonds_to_the_slab_Å": "none, and the nearest contact is 3.76 Å", "own_bonds_Å": {"Cl1–Si2": 2.06, "Si2–Cl3": 2.04, "Si2–Cl4": 2.04, "Si2–Si5": 2.37, "Si5–Cl6": 2.04, "Si5–Cl7": 2.06, "Si5–Cl8": 2.04}, "bader_charge_e": -0.01, "bader_charges_e": {"Cl1": -0.74, "Si2": 2.15, "Cl3": -0.71, "Cl4": -0.71, "Si5": 2.15, "Cl6": -0.71, "Cl7": -0.74, "Cl8": -0.71}, "work_function_eV": {"the_layer_alone": 5.56, "with_it": 5.33}, "wavenumbers_cm-1": "20 22 24 30 32 33 37 78 85 113 117 130 164 168 196 200 226 325 428 548 561 574 578 587", "to_the_nearest_spectators_Å": ["Cl8–O(l) 3.51", "Cl3–O(l) 3.52", "Cl4–O(l) 3.53"], "structure_Å": "Cl1 0.00 0.00 2.42; Si2 0.48 -0.47 4.37; Cl3 1.11 1.22 5.33; Cl4 -1.18 -1.20 5.30; Si5 2.20 -2.11 4.37; Cl6 1.55 -3.81 5.30; Cl7 2.70 -2.57 2.42; Cl8 3.85 -1.40 5.34; O(l) 3.67 1.13 2.91; O(l) 1.03 3.77 2.92; O(l) -3.79 -1.37 2.92"}, "notes": ["Si2Cl6* is bound differently on the clean face (Cl to 1 Ni (×2)), so the two faces' values are of unlike states."], "run_times": ["a search for a fragment's layers with the learned potential PET-MAD (112 atoms): 4,357 s on 16 vCPUs (AMD EPYC).", "anneals by molecular dynamics, and relaxations with a learned potential, and not DFT (80 atoms): 144 s on one shared H100.", "relaxations with a learned potential, and not DFT, 2 runs (80 to 88 atoms): 1 to 2 s each on one shared H100.", "rev-vdW-DF2 relaxation of a slab in our DFT code, 9 runs (80 to 88 atoms): 96 to 591 s each on 16 vCPUs (AMD EPYC, Intel Xeon).", "rev-vdW-DF2 single point on a slab in our DFT code, with a search for lower electronic states, 5 runs (80 to 88 atoms): 80 to 480 s each on 16 vCPUs (AMD EPYC, Intel Xeon).", "a search for a fragment's poses with the learned potential PET-MAD (80 atoms): 563 s on 16 vCPUs (AMD EPYC).", "a search for a fragment's poses among spectators with the learned potential PET-MAD (88 atoms): 376 s on 16 vCPUs (Intel Xeon).", "r²SCAN+rVV10 single point on a slab in our DFT code, with a search for lower electronic states, 2 runs (80 to 88 atoms): 119 to 182 s each on 16 vCPUs (AMD EPYC, Intel Xeon).", "optB88-vdW single point on a slab in our DFT code, with a search for lower electronic states, 2 runs (80 to 88 atoms): 37 to 68 s each on 16 vCPUs (AMD EPYC).", "RPBE single point on a slab in our DFT code, with a search for lower electronic states, 2 runs (80 to 88 atoms): 34 to 117 s each on 16 vCPUs (AMD EPYC, Intel Xeon).", "rev-vdW-DF2 force constants of an adsorbate by finite differences in our DFT code, 2 runs (88 atoms): 361 to 589 s each on 16 vCPUs (AMD EPYC, Intel Xeon)."]}